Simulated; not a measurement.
{"formula": "AgVF6", "space_group": "R-3", "property": "refractive index and optical absorption", "method": {"name": "r²SCAN by independent particles, moved to HSE06's gap, without excitons, local fields, phonons or spin–orbit coupling", "program": "dft", "known_error": "In our tests on 54 crystals with direct gaps over 1.2 eV, it missed the refractive index measured below the gap by 3% on average, while Abbe numbers were about a quarter too high, and absorption near the edge was often only half the measured."}, "notes": ["The onsets share the error of HSE06's gap. In our tests on nine compounds of Cu with an early transition metal, HSE06 was usually too wide, by 0.3 eV on average, and in two such oxides of Ag it was within 0.25.", "Coordinates of k are in the reciprocal axes of the conventional cell.", "The remaining notes are on the crystal's structure and ground state.", "r²SCAN puts Cu's and Ag's filled d levels too high, so such a compound's gap is typically 1 to 2 eV too narrow, and can close."], "values": {"refractive_index_at_long_wavelengths": 2.09, "electronic_permittivity": 4.36, "refractive_index_at_589_nm": 3.0, "refractive_index_at_589_nm_by_polarisation": {"across c": 2.92, "along c": 3.15}, "birefringence_at_long_wavelengths": 0.106, "birefringence_at_589_nm": 0.23, "abbe_number": null, "onset_of_direct_absorption_at_1_per_μm_eV": 2.21, "onset_above_band_gap_eV": 0.0, "onset_of_direct_absorption_at_10_per_μm_eV": 2.24, "direct_absorption_at_589_nm_per_μm": 0, "efficiency_of_an_ideal_solar_cell_0.5_μm_thick_by_direct_absorption_percent": 16.5}, "structure": {"cell": {"a": 5.138, "c": 14.58}, "sites": [["Ag", "3a", 0, 0, 0], ["V", "3b", 0, 0, 0.5], ["F", "18f", -0.0188, 0.2741, 0.5712]], "relaxed_in": "r²SCAN", "starting_structure": "a calculated one from the Alexandria database"}, "ground_state": {"method": "r²SCAN", "program": "dft", "energy_above_hull_meV_per_atom": 0, "magnetic_order": "none"}, "notes_on_the_results": {"notes": ["Every transition is moved up by 1.01 eV, which makes the least direct gap 2.21 eV, as in HSE06. That is also its band gap.", "The transition across r²SCAN's least direct gap, at the zone-boundary point k = (0.5, 0, 0.5), is weak: its Kane energy 2|p|²/m is 0.15 eV, as a mean over polarisations (0.20 across c and 0.05 along c). No transition at that point up to 3.0 eV higher has a mean Kane energy of 1 eV. But absorption is strong just above that gap, so the transition across the least direct gap doesn't describe the edge.", "Up to 9 eV, the mean ε₂, smoothed by 0.1 eV, has 5 peaks, of which the lowest in energy and the most prominent are 13 at 2.4 eV, 3.9 at 3.2 eV, 6.7 at 5.5 eV and 1.3 at 7.0 eV.", "The mean index doesn't rise from 656 nm to 486, where it is 2.57 and 1.67, so it has no Abbe number.", "Sunlight (AM1.5G) offers 10.5 mA/cm² above the band gap of 2.21 eV, of which a film 500 nm thick on a mirror, with no reflection at its front, absorbs 9.4. With only the radiative loss of a perfect absorber with that gap, a film's efficiency would be 16.5%."]}, "run_times": {"this_property": ["HSE06 single point with band energies (8 atoms, 196 k-points, bands at 3 k-points): 14 s on 16 vCPUs (AMD EPYC).", "r²SCAN single point with independent-particle optics (8 atoms, 196 k-points, 67 bands, k·p interpolation between the k-points): 24 s on 4 vCPUs (Intel Xeon).", "r²SCAN single point with independent-particle optics (8 atoms, 196 k-points, 1 k-point for the optics, 16 empty bands): 11 s on 4 vCPUs (Intel Xeon).", "Together these used 6.1 vCPU-minutes."]}}